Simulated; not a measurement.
{"material": "amorphous Ti₀.₆La₀.₄O₁.₈ on 4H-SiC", "family": "amorphous insulators on GaN and silicon carbide", "design": {"channel": "4H-SiC", "host": "Ti", "guest": "La", "share": 0.4, "nitrogen": 0}, "what": "one periodic stack of amorphous Ti₀.₆La₀.₄O₁.₈ and 4H-SiC(0001), with two interfaces", "formula": "La14Ti21C120H24O75Si120", "method": "Quenched from the melt with the learned potential PET-MAD, and partly relaxed in r²SCAN with the channel's inner planes held. The barriers use this stack's line-up, HSE06 edges for the channel, and dielectric-dependent PBE0 edges for the vibrating glass. The channel is two mirrored halves, whose backs are capped with hydrogen and face each other across a gap.", "check_against_measurements": {"summary": "Barriers for holes were compared with 18 photoemission values from three groups, mostly of simple oxides on GaN. A change of insulator within one group's values was 0.63 eV off, against 1.03 eV for predicting no change, but among the metal oxides alone it was hardly better than predicting no change. Barriers for electrons failed the same check (1.6 eV off, no better than no change), and oxynitrides, the interface's own dipole and the other properties are unchecked.", "properties": {"barrier for holes": {"bar": "missed, with an error in a change of 0.63 eV, where 0.5 was allowed and predicting no change gives 1.03", "least_change_taken_as_resolved": "0.65 eV"}}, "failed": {"barrier for electrons": "an error in a change of 1.63 eV, against a bar of 0.50 and 1.60 for predicting no change"}}, "known_limit": "Against 12 measured cases on GaN and SiC, ten of this method's conduction edges were within about 0.8 eV, as often high as low. MgO's was about 3 eV too low, and that of an oxide of Al and Ti 1.5 eV too high. So a change in the barrier for electrons between insulators was no better than predicting none.", "caveats": ["By our own rule, a cell is partly crystallised if its cations' strongest Bragg peak is over half a perfect crystal's. Glassy ones have 0.15 to 0.4 of it, and some lie between.", "The hybrid's gaps of these glasses can miss those of real films by about 2 eV either way. Silica's is 9.9 eV against a measured 8.9 (Afanas'ev and Stesmans, 2000), and MgO's barriers on GaN are 2.3 eV for holes and 0.1 for electrons, against a measured 1.2 and 2.8 (Supardan and colleagues, 2019)."], "quench_ps": 13.8, "partly_crystallised": false, "strongest_bragg_peak_of_the_cations": 0.19, "barriers_ev": {"electrons": -0.092, "holes": 1.988}, "r2scan_gap_at_one_k_point_ev": 1.751, "largest_force_left_ev_angstrom": 0.124, "structure_from_learned_potential": {"lattice_angstrom": [[9.228, 5.328, 0.0], [-9.228, 5.328, 0.0], [0.0, 0.0, 45.092]], "sites_fractional": [["Si", 0.0058, 0.5065, 0.6085], ["Si", 0.172, 0.837, 0.6068], ["Si", 0.9981, 0.0002, 0.6074], ["Si", 0.1648, 0.3312, 0.6089], ["Si", 0.3336, 0.669, 0.6069], ["Si", 0.3322, 0.1689, 0.6069], ["Si", 0.4979, 0.498, 0.6077], ["Si", 0.6678, 0.8368, 0.6066], ["Si", 0.5014, 0.0039, 0.6076], ["Si", 0.6633, 0.3351, 0.6085], ["Si", 0.833, 0.6669, 0.6093], ["Si", 0.8352, 0.1689, 0.6078], ["C", 0.1683, 0.6689, 0.5927], ["C", 0.3361, 0.0046, 0.5933], ["C", 0.1648, 0.1664, 0.5935], ["C", 0.3316, 0.4996, 0.5945], ["C", 0.5004, 0.8359, 0.5937], ["C", 0.499, 0.3341, 0.5932], ["C", 0.6662, 0.667, 0.5945], ["C", 0.8339, 0.0021, 0.5931], ["C", 0.6684, 0.1704, 0.5944], ["C", 0.8343, 0.5008, 0.5953], ["C", 0.0002, 0.8336, 0.5947], ["C", 0.0017, 0.337, 0.5947], ["Si", 0.1667, 0.6666, 0.5515], ["Si", 0.3339, 0.0009, 0.5517], ["Si", 0.1662, 0.1667, 0.5519], ["Si", 0.3326, 0.4995, 0.5522], ["Si", 0.4999, 0.8338, 0.5518], ["Si", 0.4998, 0.3333, 0.5517], ["Si", 0.6667, 0.6665, 0.5522], ["Si", 0.8336, 0.0005, 0.5516], ["Si", 0.667, 0.1675, 0.5522], ["Si", 0.8336, 0.5001, 0.5526], ["Si", 0.9997, 0.8331, 0.5523], ["Si", 0.0005, 0.3342, 0.5524], ["C", 0.1667, 0.5, 0.5381], ["C", 0.3333, 0.8333, 0.5381], ["C", 0.1667, 1.0, 0.5381], ["C", 0.3333, 0.3333, 0.5381], ["C", 0.5, 0.6667, 0.5381], ["C", 0.5, 0.1667, 0.5381], ["C", 0.6667, 0.5, 0.5381], ["C", 0.8333, 0.8333, 0.5381], ["C", 0.6667, 1.0, 0.5381], ["C", 0.8333, 0.3333, 0.5381], ["C", 0.0, 0.6667, 0.5381], ["C", 0.0, 0.1667, 0.5381], ["Si", 0.1667, 0.5, 0.4961], ["Si", 0.3333, 0.8333, 0.4961], ["Si", 0.1667, 1.0, 0.4961], ["Si", 0.3333, 0.3333, 0.4961], ["Si", 0.5, 0.6667, 0.4961], ["Si", 0.5, 0.1667, 0.4961], ["Si", 0.6667, 0.5, 0.4961], ["Si", 0.8333, 0.8333, 0.4961], ["Si", 0.6667, 1.0, 0.4961], ["Si", 0.8333, 0.3333, 0.4961], ["Si", 0.0, 0.6667, 0.4961], ["Si", 0.0, 0.1667, 0.4961], ["C", 0.1667, 0.6667, 0.4821], ["C", 0.3333, 0.0, 0.4821], ["C", 0.1667, 0.1667, 0.4821], ["C", 0.3333, 0.5, 0.4821], ["C", 0.5, 0.8333, 0.4821], ["C", 0.5, 0.3333, 0.4821], ["C", 0.6667, 0.6667, 0.4821], ["C", 0.8333, 0.0, 0.4821], ["C", 0.6667, 0.1667, 0.4821], ["C", 0.8333, 0.5, 0.4821], ["C", 0.0, 0.8333, 0.4821], ["C", 0.0, 0.3333, 0.4821], ["Si", 0.1667, 0.6667, 0.4402], ["Si", 0.3333, 0.0, 0.4402], ["Si", 0.1667, 0.1667, 0.4402], ["Si", 0.3333, 0.5, 0.4402], ["Si", 0.5, 0.8333, 0.4402], ["Si", 0.5, 0.3333, 0.4402], ["Si", 0.6667, 0.6667, 0.4402], ["Si", 0.8333, 0.0, 0.4402], ["Si", 0.6667, 0.1667, 0.4402], ["Si", 0.8333, 0.5, 0.4402], ["Si", 0.0, 0.8333, 0.4402], ["Si", 0.0, 0.3333, 0.4402], ["C", 1.0, 0.5, 0.4264], ["C", 0.1667, 0.8333, 0.4264], ["C", 0.0, 0.0, 0.4264], ["C", 0.1667, 0.3333, 0.4264], ["C", 0.3333, 0.6667, 0.4264], ["C", 0.3333, 0.1667, 0.4264], ["C", 0.5, 0.5, 0.4264], ["C", 0.6667, 0.8333, 0.4264], ["C", 0.5, 1.0, 0.4264], ["C", 0.6667, 0.3333, 0.4264], ["C", 0.8333, 0.6667, 0.4264], ["C", 0.8333, 0.1667, 0.4264], ["Si", 1.0, 0.5, 0.3844], ["Si", 0.1667, 0.8333, 0.3844], ["Si", 0.0, 0.0, 0.3844], ["Si", 0.1667, 0.3333, 0.3844], ["Si", 0.3333, 0.6667, 0.3844], ["Si", 0.3333, 0.1667, 0.3844], ["Si", 0.5, 0.5, 0.3844], ["Si", 0.6667, 0.8333, 0.3844], ["Si", 0.5, 1.0, 0.3844], ["Si", 0.6667, 0.3333, 0.3844], ["Si", 0.8333, 0.6667, 0.3844], ["Si", 0.8333, 0.1667, 0.3844], ["C", 0.1667, 0.6667, 0.3704], ["C", 0.3333, 0.0, 0.3704], ["C", 0.1667, 0.1667, 0.3704], ["C", 0.3333, 0.5, 0.3704], ["C", 0.5, 0.8333, 0.3704], ["C", 0.5, 0.3333, 0.3704], ["C", 0.6667, 0.6667, 0.3704], ["C", 0.8333, 0.0, 0.3704], ["C", 0.6667, 0.1667, 0.3704], ["C", 0.8333, 0.5, 0.3704], ["C", 0.0, 0.8333, 0.3704], ["C", 0.0, 0.3333, 0.3704], ["H", 0.1667, 0.6667, 0.3467], ["H", 0.3333, 0.0, 0.3467], ["H", 0.1667, 0.1667, 0.3467], ["H", 0.3333, 0.5, 0.3467], ["H", 0.5, 0.8333, 0.3467], ["H", 0.5, 0.3333, 0.3467], ["H", 0.6667, 0.6667, 0.3467], ["H", 0.8333, 0.0, 0.3467], ["H", 0.6667, 0.1667, 0.3467], ["H", 0.8333, 0.5, 0.3467], ["H", 0.0, 0.8333, 0.3467], ["H", 0.0, 0.3333, 0.3467], ["Si", 0.9994, 0.5025, 0.9996], ["Si", 0.1669, 0.8337, 0.0004], ["Si", 0.9983, 0.9984, 0.0002], ["Si", 0.1701, 0.3416, 0.9988], ["Si", 0.3352, 0.67, 0.0007], ["Si", 0.3328, 0.1677, 0.999], ["Si", 0.4991, 0.5032, 0.999], ["Si", 0.6662, 0.8364, 0.0003], ["Si", 0.5045, 0.0031, 0.0005], ["Si", 0.6661, 0.3368, 0.9997], ["Si", 0.8354, 0.6714, 0.9985], ["Si", 0.836, 0.1697, 0.0005], ["C", 0.167, 0.6668, 0.0141], ["C", 0.3358, 0.0033, 0.0133], ["C", 0.1667, 0.1697, 0.0124], ["C", 0.3356, 0.5036, 0.014], ["C", 0.5006, 0.8359, 0.0147], ["C", 0.4986, 0.3358, 0.0132], ["C", 0.6665, 0.6683, 0.0127], ["C", 0.8335, 0.0017, 0.0144], ["C", 0.6692, 0.1714, 0.0138], ["C", 0.8327, 0.5031, 0.0131], ["C", 0.0003, 0.834, 0.0142], ["C", 0.0017, 0.3364, 0.0134], ["Si", 0.1666, 0.6664, 0.0558], ["Si", 0.3338, 0.0009, 0.0556], ["Si", 0.1668, 0.1673, 0.0552], ["Si", 0.3338, 0.5005, 0.0558], ["Si", 0.5, 0.8337, 0.0562], ["Si", 0.4995, 0.3338, 0.0556], ["Si", 0.6666, 0.6667, 0.0554], ["Si", 0.8333, 0.0002, 0.056], ["Si", 0.6672, 0.1677, 0.0559], ["Si", 0.8332, 0.5008, 0.0554], ["Si", 0.9997, 0.8331, 0.0558], ["Si", 0.0005, 0.3339, 0.0556], ["C", 0.1667, 0.5, 0.0697], ["C", 0.3333, 0.8333, 0.0697], ["C", 0.1667, 1.0, 0.0697], ["C", 0.3333, 0.3333, 0.0697], ["C", 0.5, 0.6667, 0.0697], ["C", 0.5, 0.1667, 0.0697], ["C", 0.6667, 0.5, 0.0697], ["C", 0.8333, 0.8333, 0.0697], ["C", 0.6667, 1.0, 0.0697], ["C", 0.8333, 0.3333, 0.0697], ["C", 0.0, 0.6667, 0.0697], ["C", 0.0, 0.1667, 0.0697], ["Si", 0.1667, 0.5, 0.1117], ["Si", 0.3333, 0.8333, 0.1117], ["Si", 0.1667, 1.0, 0.1117], ["Si", 0.3333, 0.3333, 0.1117], ["Si", 0.5, 0.6667, 0.1117], ["Si", 0.5, 0.1667, 0.1117], ["Si", 0.6667, 0.5, 0.1117], ["Si", 0.8333, 0.8333, 0.1117], ["Si", 0.6667, 1.0, 0.1117], ["Si", 0.8333, 0.3333, 0.1117], ["Si", 0.0, 0.6667, 0.1117], ["Si", 0.0, 0.1667, 0.1117], ["C", 0.1667, 0.6667, 0.1257], ["C", 0.3333, 0.0, 0.1257], ["C", 0.1667, 0.1667, 0.1257], ["C", 0.3333, 0.5, 0.1257], ["C", 0.5, 0.8333, 0.1257], ["C", 0.5, 0.3333, 0.1257], ["C", 0.6667, 0.6667, 0.1257], ["C", 0.8333, 0.0, 0.1257], ["C", 0.6667, 0.1667, 0.1257], ["C", 0.8333, 0.5, 0.1257], ["C", 0.0, 0.8333, 0.1257], ["C", 0.0, 0.3333, 0.1257], ["Si", 0.1667, 0.6667, 0.1675], ["Si", 0.3333, 0.0, 0.1675], ["Si", 0.1667, 0.1667, 0.1675], ["Si", 0.3333, 0.5, 0.1675], ["Si", 0.5, 0.8333, 0.1675], ["Si", 0.5, 0.3333, 0.1675], ["Si", 0.6667, 0.6667, 0.1675], ["Si", 0.8333, 0.0, 0.1675], ["Si", 0.6667, 0.1667, 0.1675], ["Si", 0.8333, 0.5, 0.1675], ["Si", 0.0, 0.8333, 0.1675], ["Si", 0.0, 0.3333, 0.1675], ["C", 1.0, 0.5, 0.1814], ["C", 0.1667, 0.8333, 0.1814], ["C", 0.0, 0.0, 0.1814], ["C", 0.1667, 0.3333, 0.1814], ["C", 0.3333, 0.6667, 0.1814], ["C", 0.3333, 0.1667, 0.1814], ["C", 0.5, 0.5, 0.1814], ["C", 0.6667, 0.8333, 0.1814], ["C", 0.5, 1.0, 0.1814], ["C", 0.6667, 0.3333, 0.1814], ["C", 0.8333, 0.6667, 0.1814], ["C", 0.8333, 0.1667, 0.1814], ["Si", 1.0, 0.5, 0.2234], ["Si", 0.1667, 0.8333, 0.2234], ["Si", 0.0, 0.0, 0.2234], ["Si", 0.1667, 0.3333, 0.2234], ["Si", 0.3333, 0.6667, 0.2234], ["Si", 0.3333, 0.1667, 0.2234], ["Si", 0.5, 0.5, 0.2234], ["Si", 0.6667, 0.8333, 0.2234], ["Si", 0.5, 1.0, 0.2234], ["Si", 0.6667, 0.3333, 0.2234], ["Si", 0.8333, 0.6667, 0.2234], ["Si", 0.8333, 0.1667, 0.2234], ["C", 0.1667, 0.6667, 0.2373], ["C", 0.3333, 0.0, 0.2373], ["C", 0.1667, 0.1667, 0.2373], ["C", 0.3333, 0.5, 0.2373], ["C", 0.5, 0.8333, 0.2373], ["C", 0.5, 0.3333, 0.2373], ["C", 0.6667, 0.6667, 0.2373], ["C", 0.8333, 0.0, 0.2373], ["C", 0.6667, 0.1667, 0.2373], ["C", 0.8333, 0.5, 0.2373], ["C", 0.0, 0.8333, 0.2373], ["C", 0.0, 0.3333, 0.2373], ["H", 0.1667, 0.6667, 0.2611], ["H", 0.3333, 0.0, 0.2611], ["H", 0.1667, 0.1667, 0.2611], ["H", 0.3333, 0.5, 0.2611], ["H", 0.5, 0.8333, 0.2611], ["H", 0.5, 0.3333, 0.2611], ["H", 0.6667, 0.6667, 0.2611], ["H", 0.8333, 0.0, 0.2611], ["H", 0.6667, 0.1667, 0.2611], ["H", 0.8333, 0.5, 0.2611], ["H", 0.0, 0.8333, 0.2611], ["H", 0.0, 0.3333, 0.2611], ["La", 0.0518, 0.6441, 0.7904], ["O", 0.8287, 0.6628, 0.6455], ["O", 0.1859, 0.5781, 0.6984], ["O", 0.195, 0.8368, 0.642], ["O", 0.6122, 0.0132, 0.8327], ["La", 0.8486, 0.9985, 0.7422], ["Ti", 0.4977, 0.3311, 0.9429], ["O", 0.1731, 0.8315, 0.965], ["O", 0.1471, 0.1359, 0.8783], ["O", 0.7374, 0.8604, 0.8261], ["O", 0.9666, 0.3158, 0.9094], ["O", 0.1648, 0.7847, 0.7427], ["Ti", 0.5001, 0.9529, 0.7963], ["O", 0.0983, 0.6203, 0.8396], ["O", 0.2129, 0.3057, 0.7499], ["O", 0.496, 0.1908, 0.6942], ["Ti", 0.1868, 0.6917, 0.6672], ["O", 0.3856, 0.8463, 0.6956], ["O", 0.6918, 0.074, 0.7785], ["O", 0.9074, 0.2544, 0.7406], ["O", 0.3172, 0.3038, 0.6925], ["O", 0.3915, 0.2017, 0.7548], ["O", 0.6405, 0.3381, 0.6446], ["O", 0.348, 0.6736, 0.9643], ["O", 0.397, 0.2738, 0.8438], ["Ti", 0.8111, 0.999, 0.6697], ["O", 0.8364, 0.4637, 0.6989], ["O", 0.4749, 0.691, 0.9081], ["O", 0.9173, 0.7389, 0.7729], ["O", 0.8113, 0.441, 0.7713], ["O", 0.1817, 0.0265, 0.6965], ["La", 0.3261, 0.8617, 0.9301], ["Ti", 0.8866, 0.8275, 0.8049], ["Ti", 0.5219, 0.0405, 0.6832], ["O", 0.8681, 0.7492, 0.7177], ["La", 0.2386, 0.1331, 0.7988], ["O", 0.9847, 0.1218, 0.6925], ["Ti", 0.5602, 0.6897, 0.8093], ["O", 0.7082, 0.327, 0.8525], ["O", 0.9907, 0.5021, 0.9637], ["La", 0.4975, 0.1182, 0.8618], ["O", 0.5065, 0.0123, 0.6438], ["La", 0.5003, 0.6602, 0.6795], ["O", 0.4399, 0.8718, 0.7571], ["O", 0.3416, 0.1762, 0.9615], ["La", 0.0765, 0.1759, 0.9276], ["O", 0.9425, 0.0361, 0.7937], ["O", 0.6638, 0.8458, 0.9639], ["La", 0.047, 0.7961, 0.8684], ["La", 0.6902, 0.5592, 0.7518], ["La", 0.6929, 0.8766, 0.8776], ["O", 0.1818, 0.3633, 0.9628], ["Ti", 0.3107, 0.7389, 0.7332], ["O", 0.8317, 0.1636, 0.9638], ["Ti", 0.3179, 0.4944, 0.7595], ["O", 0.9304, 0.549, 0.8951], ["O", 0.7056, 0.0882, 0.6919], ["O", 0.2043, 0.59, 0.9139], ["O", 0.7916, 0.7311, 0.8964], ["La", 0.9415, 0.3661, 0.858], ["O", 0.0971, 0.0181, 0.7471], ["Ti", 0.5115, 0.3452, 0.6721], ["O", 0.0313, 0.5274, 0.6453], ["Ti", 0.283, 0.31, 0.8698], ["O", 0.324, 0.1778, 0.6436], ["Ti", 0.6926, 0.0085, 0.9424], ["O", 0.5975, 0.0043, 0.9077], ["O", 0.4893, 0.4954, 0.9611], ["O", 0.9891, 0.9879, 0.9642], ["O", 0.054, 0.7362, 0.6882], ["O", 0.2981, 0.8721, 0.8773], ["Ti", 0.1624, 0.1573, 0.6678], ["O", 0.5239, 0.0019, 0.9642], ["O", 0.208, 0.5789, 0.7644], ["O", 0.6741, 0.8485, 0.6429], ["O", 0.993, 0.0067, 0.6442], ["O", 0.5256, 0.3032, 0.9052], ["O", 0.5292, 0.6208, 0.8477], ["O", 0.8326, 0.6719, 0.8311], ["Ti", 0.821, 0.2755, 0.772], ["O", 0.8769, 0.1132, 0.8544], ["Ti", 0.0709, 0.8589, 0.7212], ["O", 0.458, 0.5121, 0.7865], ["Ti", 0.0073, 0.4875, 0.9238], ["O", 0.333, 0.6728, 0.6435], ["O", 0.7225, 0.8627, 0.698], ["Ti", 0.8876, 0.825, 0.9328], ["O", 0.1554, 0.3099, 0.6454], ["O", 0.0587, 0.8866, 0.9165], ["O", 0.4317, 0.7556, 0.8102], ["O", 0.0797, 0.9064, 0.8187], ["La", 0.6695, 0.5068, 0.8685], ["Ti", 0.2648, 0.1825, 0.7284], ["O", 0.2013, 0.4069, 0.8528], ["Ti", 0.8152, 0.0705, 0.8178], ["O", 0.9146, 0.2834, 0.8062], ["La", 0.9619, 0.3444, 0.6884], ["O", 0.3903, 0.0238, 0.8081], ["O", 0.838, 0.6848, 0.9622], ["O", 0.3218, 0.3896, 0.9099], ["O", 0.8419, 0.1648, 0.6439], ["O", 0.4903, 0.4856, 0.6439], ["O", 0.62, 0.5143, 0.6951], ["La", 0.315, 0.6584, 0.8606], ["O", 0.6958, 0.7596, 0.7761], ["Ti", 0.3571, 0.556, 0.933], ["Ti", 0.8477, 0.6213, 0.6848], ["O", 0.4237, 0.621, 0.7307], ["O", 0.8315, 0.9761, 0.9197], ["O", 0.6493, 0.338, 0.963]]}, "structure_after_r2scan": {"lattice_angstrom": [[9.228, 5.328, 0.0], [-9.228, 5.328, 0.0], [0.0, 0.0, 45.092]], "sites_fractional": [["Si", 0.0046, 0.5024, 0.6082], ["Si", 0.1718, 0.8336, 0.6073], ["Si", 0.9977, 0.997, 0.6073], ["Si", 0.1645, 0.3281, 0.6091], ["Si", 0.3339, 0.6656, 0.6069], ["Si", 0.3323, 0.1661, 0.6069], ["Si", 0.4975, 0.4952, 0.6078], ["Si", 0.6675, 0.8341, 0.6065], ["Si", 0.5011, 0.0008, 0.6076], ["Si", 0.6633, 0.3323, 0.6083], ["Si", 0.8326, 0.6641, 0.6095], ["Si", 0.8348, 0.1663, 0.608], ["C", 0.168, 0.6659, 0.593], ["C", 0.3355, 0.0016, 0.5936], ["C", 0.1648, 0.1639, 0.5937], ["C", 0.3314, 0.4967, 0.5945], ["C", 0.5001, 0.8333, 0.5937], ["C", 0.499, 0.3317, 0.5932], ["C", 0.6661, 0.6647, 0.5947], ["C", 0.8336, 0.9998, 0.5932], ["C", 0.6682, 0.1677, 0.5945], ["C", 0.834, 0.4985, 0.5953], ["C", 0.0003, 0.8309, 0.595], ["C", 0.0013, 0.3339, 0.5948], ["Si", 0.1667, 0.6662, 0.5517], ["Si", 0.3338, 0.0005, 0.5519], ["Si", 0.1662, 0.1662, 0.5519], ["Si", 0.3325, 0.4989, 0.5523], ["Si", 0.4998, 0.8334, 0.5518], ["Si", 0.4998, 0.3329, 0.5517], ["Si", 0.6666, 0.666, 0.5523], ["Si", 0.8335, 0.0001, 0.5517], ["Si", 0.667, 0.1671, 0.5523], ["Si", 0.8335, 0.4996, 0.5526], ["Si", 0.9998, 0.8326, 0.5524], ["Si", 0.0004, 0.3336, 0.5524], ["C", 0.1667, 0.5, 0.5381], ["C", 0.3333, 0.8333, 0.5381], ["C", 0.1667, 1.0, 0.5381], ["C", 0.3333, 0.3333, 0.5381], ["C", 0.5, 0.6667, 0.5381], ["C", 0.5, 0.1667, 0.5381], ["C", 0.6667, 0.5, 0.5381], ["C", 0.8333, 0.8333, 0.5381], ["C", 0.6667, 1.0, 0.5381], ["C", 0.8333, 0.3333, 0.5381], ["C", 0.0, 0.6667, 0.5381], ["C", 0.0, 0.1667, 0.5381], ["Si", 0.1667, 0.5, 0.4961], ["Si", 0.3333, 0.8333, 0.4961], ["Si", 0.1667, 1.0, 0.4961], ["Si", 0.3333, 0.3333, 0.4961], ["Si", 0.5, 0.6667, 0.4961], ["Si", 0.5, 0.1667, 0.4961], ["Si", 0.6667, 0.5, 0.4961], ["Si", 0.8333, 0.8333, 0.4961], ["Si", 0.6667, 1.0, 0.4961], ["Si", 0.8333, 0.3333, 0.4961], ["Si", 0.0, 0.6667, 0.4961], ["Si", 0.0, 0.1667, 0.4961], ["C", 0.1667, 0.6667, 0.4821], ["C", 0.3333, 0.0, 0.4821], ["C", 0.1667, 0.1667, 0.4821], ["C", 0.3333, 0.5, 0.4821], ["C", 0.5, 0.8333, 0.4821], ["C", 0.5, 0.3333, 0.4821], ["C", 0.6667, 0.6667, 0.4821], ["C", 0.8333, 0.0, 0.4821], ["C", 0.6667, 0.1667, 0.4821], ["C", 0.8333, 0.5, 0.4821], ["C", 0.0, 0.8333, 0.4821], ["C", 0.0, 0.3333, 0.4821], ["Si", 0.1667, 0.6667, 0.4402], ["Si", 0.3333, 0.0, 0.4402], ["Si", 0.1667, 0.1667, 0.4402], ["Si", 0.3333, 0.5, 0.4402], ["Si", 0.5, 0.8333, 0.4402], ["Si", 0.5, 0.3333, 0.4402], ["Si", 0.6667, 0.6667, 0.4402], ["Si", 0.8333, 0.0, 0.4402], ["Si", 0.6667, 0.1667, 0.4402], ["Si", 0.8333, 0.5, 0.4402], ["Si", 0.0, 0.8333, 0.4402], ["Si", 0.0, 0.3333, 0.4402], ["C", 1.0, 0.5, 0.4264], ["C", 0.1667, 0.8333, 0.4264], ["C", 0.0, 0.0, 0.4264], ["C", 0.1667, 0.3333, 0.4264], ["C", 0.3333, 0.6667, 0.4264], ["C", 0.3333, 0.1667, 0.4264], ["C", 0.5, 0.5, 0.4264], ["C", 0.6667, 0.8333, 0.4264], ["C", 0.5, 1.0, 0.4264], ["C", 0.6667, 0.3333, 0.4264], ["C", 0.8333, 0.6667, 0.4264], ["C", 0.8333, 0.1667, 0.4264], ["Si", 1.0, 0.5, 0.3844], ["Si", 0.1667, 0.8333, 0.3844], ["Si", 0.0, 0.0, 0.3844], ["Si", 0.1667, 0.3333, 0.3844], ["Si", 0.3333, 0.6667, 0.3844], ["Si", 0.3333, 0.1667, 0.3844], ["Si", 0.5, 0.5, 0.3844], ["Si", 0.6667, 0.8333, 0.3844], ["Si", 0.5, 1.0, 0.3844], ["Si", 0.6667, 0.3333, 0.3844], ["Si", 0.8333, 0.6667, 0.3844], ["Si", 0.8333, 0.1667, 0.3844], ["C", 0.1667, 0.6667, 0.3704], ["C", 0.3333, 0.0, 0.3704], ["C", 0.1667, 0.1667, 0.3704], ["C", 0.3333, 0.5, 0.3704], ["C", 0.5, 0.8333, 0.3704], ["C", 0.5, 0.3333, 0.3704], ["C", 0.6667, 0.6667, 0.3704], ["C", 0.8333, 0.0, 0.3704], ["C", 0.6667, 0.1667, 0.3704], ["C", 0.8333, 0.5, 0.3704], ["C", 0.0, 0.8333, 0.3704], ["C", 0.0, 0.3333, 0.3704], ["H", 0.1667, 0.6667, 0.3467], ["H", 0.3333, 0.0, 0.3467], ["H", 0.1667, 0.1667, 0.3467], ["H", 0.3333, 0.5, 0.3467], ["H", 0.5, 0.8333, 0.3467], ["H", 0.5, 0.3333, 0.3467], ["H", 0.6667, 0.6667, 0.3467], ["H", 0.8333, 0.0, 0.3467], ["H", 0.6667, 0.1667, 0.3467], ["H", 0.8333, 0.5, 0.3467], ["H", 0.0, 0.8333, 0.3467], ["H", 0.0, 0.3333, 0.3467], ["Si", 0.9975, 0.5, 0.9997], ["Si", 0.1676, 0.8321, 0.0005], ["Si", 0.9978, 0.9954, 0.0002], ["Si", 0.1682, 0.3394, 0.9992], ["Si", 0.334, 0.6673, 0.0011], ["Si", 0.3312, 0.1661, 0.9994], ["Si", 0.4983, 0.5011, 0.9998], ["Si", 0.6649, 0.8341, 0.0008], ["Si", 0.5033, 0.0008, 0.0001], ["Si", 0.6625, 0.335, 0.9988], ["Si", 0.8344, 0.669, 0.999], ["Si", 0.8344, 0.167, 0.0005], ["C", 0.1656, 0.6644, 0.0141], ["C", 0.3356, 0.0022, 0.0133], ["C", 0.165, 0.1676, 0.0125], ["C", 0.3343, 0.5014, 0.0143], ["C", 0.4994, 0.8341, 0.0148], ["C", 0.4971, 0.3338, 0.0136], ["C", 0.6661, 0.6668, 0.013], ["C", 0.8331, 0.9997, 0.0143], ["C", 0.6678, 0.1702, 0.0132], ["C", 0.8305, 0.5002, 0.0129], ["C", 0.0004, 0.832, 0.0143], ["C", 0.9999, 0.3343, 0.0135], ["Si", 0.1662, 0.6658, 0.0558], ["Si", 0.334, 0.0007, 0.0555], ["Si", 0.1664, 0.1668, 0.0552], ["Si", 0.3335, 0.5, 0.0559], ["Si", 0.4997, 0.8334, 0.0561], ["Si", 0.4993, 0.3333, 0.0556], ["Si", 0.6664, 0.6665, 0.0555], ["Si", 0.8333, 0.9998, 0.0559], ["Si", 0.6669, 0.1676, 0.0555], ["Si", 0.8326, 0.4999, 0.0553], ["Si", 0.9998, 0.8327, 0.0558], ["Si", 0.0, 0.3334, 0.0556], ["C", 0.1667, 0.5, 0.0697], ["C", 0.3333, 0.8333, 0.0697], ["C", 0.1667, 1.0, 0.0697], ["C", 0.3333, 0.3333, 0.0697], ["C", 0.5, 0.6667, 0.0697], ["C", 0.5, 0.1667, 0.0697], ["C", 0.6667, 0.5, 0.0697], ["C", 0.8333, 0.8333, 0.0697], ["C", 0.6667, 1.0, 0.0697], ["C", 0.8333, 0.3333, 0.0697], ["C", 0.0, 0.6667, 0.0697], ["C", 0.0, 0.1667, 0.0697], ["Si", 0.1667, 0.5, 0.1117], ["Si", 0.3333, 0.8333, 0.1117], ["Si", 0.1667, 1.0, 0.1117], ["Si", 0.3333, 0.3333, 0.1117], ["Si", 0.5, 0.6667, 0.1117], ["Si", 0.5, 0.1667, 0.1117], ["Si", 0.6667, 0.5, 0.1117], ["Si", 0.8333, 0.8333, 0.1117], ["Si", 0.6667, 1.0, 0.1117], ["Si", 0.8333, 0.3333, 0.1117], ["Si", 0.0, 0.6667, 0.1117], ["Si", 0.0, 0.1667, 0.1117], ["C", 0.1667, 0.6667, 0.1257], ["C", 0.3333, 0.0, 0.1257], ["C", 0.1667, 0.1667, 0.1257], ["C", 0.3333, 0.5, 0.1257], ["C", 0.5, 0.8333, 0.1257], ["C", 0.5, 0.3333, 0.1257], ["C", 0.6667, 0.6667, 0.1257], ["C", 0.8333, 0.0, 0.1257], ["C", 0.6667, 0.1667, 0.1257], ["C", 0.8333, 0.5, 0.1257], ["C", 0.0, 0.8333, 0.1257], ["C", 0.0, 0.3333, 0.1257], ["Si", 0.1667, 0.6667, 0.1675], ["Si", 0.3333, 0.0, 0.1675], ["Si", 0.1667, 0.1667, 0.1675], ["Si", 0.3333, 0.5, 0.1675], ["Si", 0.5, 0.8333, 0.1675], ["Si", 0.5, 0.3333, 0.1675], ["Si", 0.6667, 0.6667, 0.1675], ["Si", 0.8333, 0.0, 0.1675], ["Si", 0.6667, 0.1667, 0.1675], ["Si", 0.8333, 0.5, 0.1675], ["Si", 0.0, 0.8333, 0.1675], ["Si", 0.0, 0.3333, 0.1675], ["C", 1.0, 0.5, 0.1814], ["C", 0.1667, 0.8333, 0.1814], ["C", 0.0, 0.0, 0.1814], ["C", 0.1667, 0.3333, 0.1814], ["C", 0.3333, 0.6667, 0.1814], ["C", 0.3333, 0.1667, 0.1814], ["C", 0.5, 0.5, 0.1814], ["C", 0.6667, 0.8333, 0.1814], ["C", 0.5, 1.0, 0.1814], ["C", 0.6667, 0.3333, 0.1814], ["C", 0.8333, 0.6667, 0.1814], ["C", 0.8333, 0.1667, 0.1814], ["Si", 1.0, 0.5, 0.2234], ["Si", 0.1667, 0.8333, 0.2234], ["Si", 0.0, 0.0, 0.2234], ["Si", 0.1667, 0.3333, 0.2234], ["Si", 0.3333, 0.6667, 0.2234], ["Si", 0.3333, 0.1667, 0.2234], ["Si", 0.5, 0.5, 0.2234], ["Si", 0.6667, 0.8333, 0.2234], ["Si", 0.5, 1.0, 0.2234], ["Si", 0.6667, 0.3333, 0.2234], ["Si", 0.8333, 0.6667, 0.2234], ["Si", 0.8333, 0.1667, 0.2234], ["C", 0.1667, 0.6667, 0.2373], ["C", 0.3333, 0.0, 0.2373], ["C", 0.1667, 0.1667, 0.2373], ["C", 0.3333, 0.5, 0.2373], ["C", 0.5, 0.8333, 0.2373], ["C", 0.5, 0.3333, 0.2373], ["C", 0.6667, 0.6667, 0.2373], ["C", 0.8333, 0.0, 0.2373], ["C", 0.6667, 0.1667, 0.2373], ["C", 0.8333, 0.5, 0.2373], ["C", 0.0, 0.8333, 0.2373], ["C", 0.0, 0.3333, 0.2373], ["H", 0.1667, 0.6667, 0.2611], ["H", 0.3333, 0.0, 0.2611], ["H", 0.1667, 0.1667, 0.2611], ["H", 0.3333, 0.5, 0.2611], ["H", 0.5, 0.8333, 0.2611], ["H", 0.5, 0.3333, 0.2611], ["H", 0.6667, 0.6667, 0.2611], ["H", 0.8333, 0.0, 0.2611], ["H", 0.6667, 0.1667, 0.2611], ["H", 0.8333, 0.5, 0.2611], ["H", 0.0, 0.8333, 0.2611], ["H", 0.0, 0.3333, 0.2611], ["La", 0.0561, 0.623, 0.7914], ["O", 0.8267, 0.6572, 0.6458], ["O", 0.1825, 0.5701, 0.6984], ["O", 0.1948, 0.8303, 0.6426], ["O", 0.6217, 0.9933, 0.833], ["La", 0.8563, 0.9827, 0.742], ["Ti", 0.4822, 0.3249, 0.941], ["O", 0.1792, 0.8298, 0.9653], ["O", 0.1657, 0.1122, 0.8834], ["O", 0.7411, 0.8359, 0.8267], ["O", 0.9569, 0.2963, 0.9105], ["O", 0.1707, 0.773, 0.7425], ["Ti", 0.5069, 0.9292, 0.7965], ["O", 0.1013, 0.591, 0.8402], ["O", 0.2132, 0.2864, 0.75], ["O", 0.4956, 0.1812, 0.694], ["Ti", 0.1855, 0.68, 0.6663], ["O", 0.3926, 0.8362, 0.6963], ["O", 0.6997, 0.0503, 0.7787], ["O", 0.9123, 0.2374, 0.741], ["O", 0.3156, 0.2923, 0.6929], ["O", 0.3963, 0.1856, 0.7541], ["O", 0.6423, 0.333, 0.6447], ["O", 0.3467, 0.6677, 0.9646], ["O", 0.3916, 0.2395, 0.843], ["Ti", 0.8148, 0.9937, 0.6691], ["O", 0.8351, 0.4558, 0.7012], ["O", 0.4709, 0.6738, 0.9088], ["O", 0.9203, 0.7118, 0.773], ["O", 0.8108, 0.4148, 0.773], ["O", 0.1796, 0.0139, 0.696], ["La", 0.3245, 0.8445, 0.9303], ["Ti", 0.8897, 0.8025, 0.8047], ["Ti", 0.5227, 0.0305, 0.6832], ["O", 0.8697, 0.7372, 0.7181], ["La", 0.2468, 0.1116, 0.7986], ["O", 0.9888, 0.1166, 0.6925], ["Ti", 0.5629, 0.6625, 0.81], ["O", 0.7135, 0.3035, 0.8543], ["O", 0.9882, 0.4964, 0.9636], ["La", 0.5005, 0.0938, 0.8613], ["O", 0.5062, 0.0062, 0.6438], ["La", 0.507, 0.655, 0.6793], ["O", 0.444, 0.8504, 0.7579], ["O", 0.3356, 0.1749, 0.9618], ["La", 0.0752, 0.1674, 0.9286], ["O", 0.9472, 0.0102, 0.7943], ["O", 0.661, 0.8415, 0.9644], ["La", 0.0562, 0.7804, 0.8683], ["La", 0.6961, 0.5337, 0.7511], ["La", 0.692, 0.8561, 0.8786], ["O", 0.179, 0.3598, 0.9631], ["Ti", 0.3129, 0.7236, 0.7328], ["O", 0.8312, 0.1566, 0.9637], ["Ti", 0.3191, 0.4764, 0.7588], ["O", 0.9288, 0.5312, 0.8944], ["O", 0.7059, 0.0795, 0.6918], ["O", 0.1991, 0.5683, 0.9144], ["O", 0.7909, 0.7141, 0.8975], ["La", 0.9457, 0.3415, 0.8585], ["O", 0.1007, 0.0014, 0.7472], ["Ti", 0.5089, 0.334, 0.6714], ["O", 0.0283, 0.5186, 0.6453], ["Ti", 0.3016, 0.2836, 0.8737], ["O", 0.3264, 0.1746, 0.6437], ["Ti", 0.6917, 0.0007, 0.9424], ["O", 0.5978, 0.9904, 0.9071], ["O", 0.4865, 0.4929, 0.9621], ["O", 0.9924, 0.9815, 0.9641], ["O", 0.0514, 0.7233, 0.6878], ["O", 0.3034, 0.8487, 0.8769], ["Ti", 0.1626, 0.1531, 0.6682], ["O", 0.5231, 0.9976, 0.9637], ["O", 0.2104, 0.5617, 0.7644], ["O", 0.6737, 0.8446, 0.643], ["O", 0.9915, 0.0012, 0.6442], ["O", 0.5077, 0.2863, 0.9027], ["O", 0.5331, 0.5918, 0.8482], ["O", 0.8429, 0.6524, 0.8319], ["Ti", 0.8254, 0.2522, 0.7729], ["O", 0.8858, 0.0893, 0.8551], ["Ti", 0.0745, 0.8445, 0.7206], ["O", 0.4548, 0.4896, 0.7862], ["Ti", 0.0028, 0.4712, 0.9241], ["O", 0.3336, 0.6653, 0.6436], ["O", 0.7301, 0.8584, 0.6979], ["Ti", 0.8917, 0.8131, 0.9327], ["O", 0.1552, 0.3047, 0.6457], ["O", 0.0604, 0.86, 0.9168], ["O", 0.4388, 0.7339, 0.8115], ["O", 0.0868, 0.882, 0.8181], ["La", 0.6848, 0.49, 0.8695], ["Ti", 0.2663, 0.1661, 0.7283], ["O", 0.2081, 0.3763, 0.8593], ["Ti", 0.8213, 0.0456, 0.8186], ["O", 0.923, 0.2595, 0.8066], ["La", 0.9582, 0.3346, 0.6886], ["O", 0.3994, 0.003, 0.8079], ["O", 0.8352, 0.6778, 0.9627], ["O", 0.3316, 0.3724, 0.9146], ["O", 0.8422, 0.1616, 0.6442], ["O", 0.4894, 0.4805, 0.6441], ["O", 0.6183, 0.5027, 0.6952], ["La", 0.3172, 0.6296, 0.8618], ["O", 0.7005, 0.7309, 0.7773], ["Ti", 0.3552, 0.5418, 0.9351], ["Ti", 0.846, 0.611, 0.6849], ["O", 0.4209, 0.6024, 0.7295], ["O", 0.8322, 0.9619, 0.9199], ["O", 0.6368, 0.3368, 0.9622]]}, "definitions": "The barrier for holes is the channel's valence edge less the insulator's, and that for electrons is the insulator's conduction edge less the channel's. By our own rule, the glass's valence edge passes over one filled level for every 20 anions, which in oxides usually puts it 0.2 to 0.7 eV under the highest, and with nitrogen can put it further. Its conduction edge passes over up to as many empty levels that are spread over fewer than ten atoms.", "run_times": ["r²SCAN and HSE06 on the channel's crystal (8 atoms): 8 s on 16 vCPUs (Intel Xeon).", "melt, quench and vibrations of the glass with PET-MAD, 6 runs (98 atoms): 758 to 932 s each on 4 vCPUs (Intel Xeon).", "r²SCAN relaxation of the glass in the DFT code, 6 runs (98 atoms): 260 to 879 s each on 16 vCPUs (AMD EPYC, Intel Xeon).", "levels of the glass in the DFT code, once with HSE06 and twice with dielectric-dependent PBE0, 6 runs (98 atoms): 252 to 942 s each on 16 vCPUs (AMD EPYC, Intel Xeon).", "melt and quench of the insulator on the channel with PET-MAD, 10 runs (278 atoms): 784 to 2,990 s each on 16 vCPUs (AMD EPYC, Intel Xeon).", "r²SCAN relaxation of the stack in the DFT code, 10 runs (374 atoms): 285 to 459 s each on 16 vCPUs (Intel Xeon)."]}